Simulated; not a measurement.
{"formula": "MgCN2", "space_group": "Pnma", "property": "relaxed structure and formation energy", "method": {"name": "r²SCAN", "program": "dft", "known_error": "On compounds other than oxides and halides in our tests, it missed measured formation enthalpies by 0.06 eV per atom and volumes by 1.6% on average. Its competing phases and elements may have used one too. Put on one zero, their energies agreed within 0.13 meV per atom in nine of ten, but about one magnetic run in fifty ended in another state."}, "notes": ["A learned potential took the relaxation's first steps, and DFT finished it. No distortion of lower symmetry was looked for, except any that an order of spins or orbitals brings, so the crystal may be unstable against one.", "The hull is built from a list of measured and predicted phases of these elements, in the same method. Most of those were relaxed by a learned potential and then loosely by DFT, which in a few left the potential's cell as it was.", "A label such as N1 counts that element's sites, in the structure's order.", "The formation energy is relative to hcp Mg, graphite and N₂ molecules.", "The gap in r²SCAN is typically 20 to 30% too narrow, by our tests."], "structure": {"cell": {"a": 10.818, "b": 3.261, "c": 4.791}, "sites": [["Mg", "4c", 0.1282, 0.25, 0.0737], ["C", "4c", 0.3789, 0.25, 0.0761], ["N", "4c", 0.3166, 0.25, 0.8619], ["N", "4c", 0.4349, 0.25, 0.2973]], "relaxed_in": "r²SCAN", "before_relaxation": {"source": "a guess, made by putting other elements into another crystal's structure, and relaxing or resizing it with learned potentials", "space_group": "Pnma", "cell": {"a": 10.818, "b": 3.279, "c": 4.769}, "sites": [["Mg", "4c", 0.1278, 0.25, 0.0714], ["C", "4c", 0.3793, 0.25, 0.0747], ["N", "4c", 0.3163, 0.25, 0.861], ["N", "4c", 0.4366, 0.25, 0.2947]]}}, "values": {"formation_energy_eV_per_atom": -0.723, "energy_above_hull_meV_per_atom": 30, "cohesive_energy_eV_per_atom": 5.45, "band_gap_eV": 4.91, "gap_is_direct": true, "least_direct_gap_eV": 4.91, "density_g_per_cm3": 2.53, "volume_Å3_per_atom": 10.56, "magnetic_order": "none", "dimensions_of_bonding": 3, "is_polar": false, "nearest_neighbours_Å": {"C–N": 1.22, "Mg–N": 2.18}, "neighbours": {"Mg": "6 N at 2.18 to 2.28 Å [MgN₆ octahedron, angles 83 to 95°]", "C": "2 N at 1.22 and 1.23 Å (176° apart)", "N1": "1 C at 1.23 Å and 3 Mg (2 at 2.22 and 1 at 2.28 Å)", "N2": "1 C at 1.22 Å and 3 Mg (1 at 2.18 and 2 at 2.21 Å)"}, "shortest_distances_of_other_pairs_Å": {"Mg–Mg": 3.26}, "lowest_mixture_of_other_formulas": [{"formula": "Mg4(CN2)N2", "space_group": "Pnma", "share_of_atoms": 0.562, "formation_energy_eV_per_atom": -0.77, "structure_is_from": "the Materials Project"}, {"formula": "N2", "space_group": "Pa-3", "share_of_atoms": 0.25, "formation_energy_eV_per_atom": -0.016, "structure_is_from": "the Materials Project"}, {"formula": "C", "share_of_atoms": 0.188}], "energy_above_that_mixture_meV_per_atom": -286}, "measured": ["Measured on MgCN2 (R-3m): formation enthalpy -252.3 kJ/mol.", "Measured on MgCN2 (R-3m): formation enthalpy -0.654 eV/atom (298 K)."], "notes_on_the_results": {"notes": ["The crystal lies 30 meV per atom above another structure of this formula, one from the Materials Project in space group R-3m. That structure has a formation energy of −0.754 eV per atom and 10.9 Å³ per atom, and is listed with 4 atoms in its primitive cell. On its own mesh of k-points, that structure's gap is 4.3 eV in r²SCAN. The Materials Project or the COD lists a sample in that space group.", "The relaxed crystal is itself among the listed phases, one built by analogy with a form of SrCN₂.", "No moments survive from a start with parallel spins.", "The band gap is direct, at a point near k = (0, 0, 0.48). The valence bands are as high at a point near k = (0, 0, 0.4), to within 0.01 eV. Here k is in the reciprocal axes of the conventional cell."]}, "run_times": {"relaxation_and_ground_state": ["The learned potential PET-MAD, first guess at the structure, which DFT may not use (16 atoms): 13 s on 4 vCPUs (Intel Xeon).", "r²SCAN single point, 2 runs (16 atoms): 8 s (64 k-points, spin-polarised) and 12 s (240 k-points) on 4 vCPUs (AMD EPYC).", "r²SCAN relaxation (16 atoms, 64 k-points, 6 steps): 10 s on 4 vCPUs (AMD EPYC).", "r²SCAN single point with band energies (16 atoms, 64 k-points, bands at 97 k-points): 6 s on 16 vCPUs (AMD EPYC).", "r²SCAN single point with band energies, 4 runs (16 atoms, 64 k-points): from 6 s (bands at 10 k-points) to 9 s (bands at 34 k-points) on 4 vCPUs (AMD EPYC), summing to 31 s.", "Together these used 6.5 vCPU-minutes."]}}